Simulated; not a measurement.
{"formula": "BaAl4", "space_group": "I4/mmm", "property": "Bader charges", "method": {"name": "r²SCAN, with Bader's analysis of the density", "program": "our DFT code", "known_error": "In our tests on over 100 crystals, our DFT code's and VASP's mean charges of an element differed by 0.01 e in the median, and by about 0.3 e at most, in perchlorates, where our DFT code's match a calculation with all the electrons."}, "notes": ["Sites are numbered by element in the order of the structure's list, and are given only where an element's atoms differ by 0.05 e or more.", "A Bader charge is not an oxidation state: in a salt it's usually smaller, and in an alloy it also counts how the atoms share the space.", "Our own script averages the atoms' charges, and gives any maximum of the density on a bond between two like atoms of a non-metal or metalloid to those atoms.", "Electrons between the atoms, as in an electride, count as an atom's unless the density has a maximum there."], "structure": {"cell": {"a": 4.57, "c": 11.313}, "sites": [["Ba", "2a", 0, 0, 0], ["Al", "4d", 0, 0.5, 0.25], ["Al", "4e", 0, 0, 0.3805]], "relaxed_in": "r²SCAN", "starting_structure": "a calculated one from the Materials Project"}, "values": {"mean_charges_e": {"Ba": 1.15, "Al": -0.29}, "charges_of_unlike_sites_e": {"Al1": -0.16, "Al2": -0.41}, "mean_basin_volumes_Å3": {"Ba": 26.7, "Al": 22.9}}, "ground_state": {"method": "r²SCAN", "program": "our DFT code", "energy_above_hull_meV_per_atom": 0, "magnetic_order": "none"}, "run_times": {"this_property": ["Our DFT code, r²SCAN single point with Bader charges (5 atoms, 864 k-points): 14 s on 4 vCPUs (Intel Xeon)."]}}